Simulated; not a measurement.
{"material": "amorphous SiO₂/largely crystalline HfO₂ with an oxide layer of 75% La and 25% Rb", "family": "dipole layers between amorphous silica and largely crystalline hafnia", "design": {"dopant": "Rb", "codopant": "La", "share": 75}, "added_cations_1e14_per_cm2": {"La": 5.44, "Rb": 1.81}, "method": "Learned potentials made this structure. NEP89 quenched the two films, and PET-MAD relaxed them, and then, with every mass set to 25 u, melted the middle of the stack at 5000 K, held it at 3200 K for 4.5 ps, cooled it to 1400 K in 9 ps and then to 100 K, and relaxed it. r²SCAN at 500 eV (PAW, Γ point, dipole correction) then relaxed it for up to 12 steps, towards 0.12 eV/Å. Atoms tagged 0 stayed where the potentials put them, and those tagged 2 moved as one body. The undoped stacks' and crystalline oxides' values were calculated beforehand in the DFT code, with the same PAW files. A threshold shift is the vacuum step of a blank, which is the same stack with a layer of HfO₂, less this stack's.", "check_against_measurements": "This method missed its check: for six elements, differences between mean shifts were 0.32 V off, where 0.25 was allowed and predicting no change gives 0.44. That supports a large change's direction, and not its size. The other quantities are unchecked. No measured shift was compared for Rb.", "limits": "There is no silicon channel, gate metal or fixed charge, and the layer was put at the interface by hand. The potentials have no explicit long-range electrostatics. PET-MAD's energies favour large dipoles more than r²SCAN's do, so it probably exaggerates differences between layers. The slab's free faces can set its gap. The melt's height is fixed by an assumed volume for each oxide, which the added thickness mostly repeats.", "note": "This is one small glass. Its step scatters from glass to glass by 0.6 to 1.2 V, depending on the layer, so only the mean of many is a prediction. A state's shares are as the DFT code divides it among the atoms, and another division would give other shares.", "zero_of_the_shifts": "The blank only adds HfO₂ to HfO₂, which should shift nothing, yet its vacuum step lies 0.26 ± 0.05 V from that of the stack with no layer, for an unknown cause. So the zero of these shifts is unsure by about that much, and those from the blank were mostly more negative than the measured ones.", "threshold_shift_of_all_cells_V": {"mean": -1.153, "standard_error": 0.085, "cells": 126, "mean_from_the_stack_with_no_layer": -0.885}, "r2SCAN": {"vacuum_step_hafnia_less_silica_eV": -0.241, "slab_gap_eV": 4.058, "highest_filled_state_shares": {"O": 0.95, "Si": 0.01, "Hf": 0.03, "La": 0.02, "Rb": 0.0}, "lowest_empty_state_shares": {"O": 0.63, "Si": 0.3, "Hf": 0.0, "La": 0.04, "Rb": 0.03}, "threshold_shift_V": -1.404, "largest_force_left_eV_per_angstrom": 0.103, "dopants": {"La": {"effective_coordination_number": 5.12, "oxygen_bond_angstrom": 2.396, "share_of_its_oxygens_on_Si": 0.44, "share_of_its_oxygens_on_Hf": 0.7}, "Rb": {"effective_coordination_number": 7.99, "oxygen_bond_angstrom": 3.212, "share_of_its_oxygens_on_Si": 0.89, "share_of_its_oxygens_on_Hf": 0.33}}, "Si_O_Si_bridges": 40, "oxygens_on_one_Si": 16, "O_O_bonds": 0}, "structure_from_the_learned_potentials": {"cell_angstrom": [10.5, 10.5, 30.0], "elements": "O O O O O O Si Si Si O O O Si O Si Si Si Si O O O O O Si O O O Si O O Si O O O Si O O O Si O O Si O O O O O Si Si O Si O O O O O Si O O Si O Si O Si Si Si O O Si O O O O Hf Hf O Hf Hf O O Hf O O O Hf O O O O O O O Hf O Hf O O O O O Hf Hf O O O Hf Hf Hf O Hf O Hf O O O Hf O Hf O O O O O Hf O O O O O Hf O O Hf O Hf O O O Hf O O Hf Hf O O La La O O O Rb O O Rb O La La O O O La La", "tags": "110011000000110100011000011101011011011011000001000010111000010101010111122221121222212121222121212221222112111121121212212111122212111111112212111111111111111111", "positions_angstrom": [[0.224, 6.004, 12.38], [3.189, 5.36, 10.918], [2.245, 6.961, 6.192], [9.739, 0.756, 5.405], [9.643, 1.582, 9.851], [7.438, 10.32, 10.187], [4.377, 3.445, 6.973], [8.325, 4.834, 6.754], [2.793, 5.748, 7.12], [3.972, 4.904, 6.341], [1.731, 2.239, 9.043], [9.006, 8.667, 5.733], [3.853, 9.236, 11.657], [2.228, 9.644, 11.985], [6.05, 4.673, 8.981], [8.64, 0.748, 10.867], [5.438, 9.182, 6.81], [8.047, 7.608, 6.53], [8.058, 1.578, 7.176], [1.268, 1.425, 11.367], [3.786, 7.873, 10.736], [2.16, 9.079, 7.943], [0.265, 2.458, 6.982], [9.608, 6.411, 8.765], [4.755, 3.789, 8.534], [6.877, 3.843, 10.132], [8.428, 5.938, 17.336], [0.863, 10.343, 11.394], [3.973, 8.956, 6.134], [8.633, 4.337, 12.068], [6.451, 1.424, 7.054], [7.844, 1.867, 11.729], [5.362, 3.45, 15.949], [10.213, 9.863, 7.612], [9.95, 5.039, 11.421], [0.326, 3.848, 10.688], [1.187, 9.284, 5.535], [5.523, 6.04, 9.708], [4.431, 2.046, 15.742], [9.506, 5.06, 7.866], [9.293, 6.032, 10.276], [8.909, 5.661, 15.795], [5.422, 9.258, 8.453], [1.712, 4.614, 7.592], [3.032, 2.526, 6.86], [6.487, 8.022, 6.403], [5.645, 2.652, 6.342], [3.91, 6.412, 9.96], [9.346, 2.083, 6.316], [3.34, 6.514, 8.433], [2.411, 8.58, 6.407], [6.914, 4.845, 7.6], [4.446, 8.909, 13.106], [8.411, 7.38, 8.139], [0.657, 9.557, 10.015], [9.722, 10.393, 11.83], [0.567, 2.334, 10.2], [0.404, 7.352, 8.536], [8.251, 6.157, 5.817], [1.647, 2.975, 7.614], [6.047, 0.08, 6.25], [0.732, 0.374, 16.071], [5.942, 1.275, 8.587], [7.331, 3.445, 11.665], [10.173, 9.781, 5.991], [5.886, 10.416, 9.525], [8.738, 3.546, 5.832], [4.777, 10.326, 10.756], [0.667, 8.96, 8.556], [3.99, 2.083, 14.186], [0.644, 1.411, 14.868], [0.612, 1.259, 17.489], [7.179, 9.232, 18.833], [2.094, 4.43, 23.062], [9.091, 4.424, 23.068], [0.342, 0.289, 22.771], [0.347, 7.014, 24.164], [7.509, 8.124, 20.447], [5.558, 9.142, 20.859], [7.345, 5.539, 22.784], [0.802, 7.91, 16.537], [7.345, 0.29, 22.778], [5.596, 5.87, 24.595], [0.326, 3.01, 22.58], [3.843, 1.761, 24.163], [5.152, 6.565, 16.13], [2.092, 0.621, 24.581], [5.584, 4.053, 20.843], [5.591, 3.058, 24.548], [2.046, 9.525, 20.937], [2.102, 8.314, 24.527], [3.861, 8.263, 22.575], [0.338, 1.762, 24.163], [1.591, 6.326, 17.484], [3.852, 7.016, 24.163], [3.614, 4.175, 18.828], [9.098, 8.311, 24.541], [0.301, 4.466, 19.055], [2.098, 5.874, 24.587], [2.085, 3.06, 24.53], [5.597, 9.676, 23.059], [0.377, 8.336, 20.453], [9.094, 0.616, 24.588], [3.846, 0.29, 22.769], [5.602, 8.312, 24.538], [7.392, 2.678, 20.407], [5.678, 0.191, 19.324], [5.597, 4.425, 23.071], [4.366, 1.694, 18.808], [3.962, 2.913, 20.425], [1.892, 7.001, 20.552], [5.699, 5.175, 14.874], [5.588, 0.615, 24.586], [1.944, 1.802, 19.834], [2.136, 4.337, 13.75], [7.341, 1.762, 24.17], [4.525, 5.626, 13.418], [9.093, 9.675, 23.061], [3.043, 2.217, 16.648], [9.1, 5.868, 24.592], [3.851, 3.011, 22.582], [0.392, 8.756, 18.506], [3.849, 5.538, 22.779], [2.654, 0.865, 18.167], [2.232, 7.812, 15.107], [5.69, 1.455, 20.882], [7.475, 3.92, 18.861], [9.084, 3.059, 24.546], [7.339, 3.009, 22.585], [2.095, 9.68, 23.055], [9.128, 9.48, 20.865], [0.343, 5.536, 22.778], [3.626, 8.33, 20.39], [2.17, 4.163, 20.967], [0.382, 2.992, 20.469], [9.026, 4.169, 20.975], [9.56, 4.185, 15.672], [9.342, 1.759, 20.196], [2.212, 5.547, 19.197], [3.821, 9.682, 18.803], [0.341, 8.261, 22.578], [7.349, 7.016, 24.17], [8.845, 5.349, 19.216], [7.351, 8.26, 22.58], [3.997, 6.787, 19.214], [5.593, 5.313, 18.282], [2.32, 6.536, 13.107], [2.147, 10.044, 16.466], [7.208, 1.342, 18.783], [10.099, 9.718, 16.116], [8.028, 1.947, 14.825], [10.016, 6.827, 15.49], [5.065, 0.591, 16.141], [7.301, 7.278, 12.166], [7.612, 5.741, 14.773], [4.193, 8.897, 15.532], [1.237, 3.543, 15.641], [7.002, 6.394, 19.734], [9.359, 6.994, 20.293], [6.188, 3.618, 12.754], [3.755, 3.429, 12.426], [9.15, 0.111, 18.518]]}, "structure_after_r2SCAN": {"cell_angstrom": [10.5, 10.5, 30.0], "elements": "O O O O O O Si Si Si O O O Si O Si Si Si Si O O O O O Si O O O Si O O Si O O O Si O O O Si O O Si O O O O O Si Si O Si O O O O O Si O O Si O Si O Si Si Si O O Si O O O O Hf Hf O Hf Hf O O Hf O O O Hf O O O O O O O Hf O Hf O O O O O Hf Hf O O O Hf Hf Hf O Hf O Hf O O O Hf O Hf O O O O O Hf O O O O O Hf O O Hf O Hf O O O Hf O O Hf Hf O O La La O O O Rb O O Rb O La La O O O La La", "tags": "110011000000110100011000011101011011011011000001000010111000010101010111122221121222212121222121212221222112111121121212212111122212111111112212111111111111111111", "positions_angstrom": [[0.284, 5.91, 12.343], [3.144, 5.297, 10.786], [2.245, 6.961, 6.192], [9.739, 0.756, 5.405], [9.636, 1.56, 9.814], [7.45, 10.274, 10.142], [4.377, 3.445, 6.973], [8.325, 4.834, 6.754], [2.793, 5.748, 7.12], [3.972, 4.904, 6.341], [1.731, 2.239, 9.043], [9.006, 8.667, 5.733], [3.867, 9.227, 11.626], [2.25, 9.641, 11.96], [6.05, 4.673, 8.981], [8.643, 0.716, 10.832], [5.438, 9.182, 6.81], [8.047, 7.608, 6.53], [8.058, 1.578, 7.176], [1.258, 1.425, 11.344], [3.764, 7.853, 10.707], [2.16, 9.079, 7.943], [0.265, 2.458, 6.982], [9.608, 6.411, 8.765], [4.755, 3.789, 8.534], [6.874, 3.82, 10.103], [8.412, 5.992, 16.817], [0.868, 10.34, 11.406], [3.973, 8.956, 6.134], [8.69, 4.24, 11.995], [6.451, 1.424, 7.054], [7.798, 1.814, 11.662], [5.366, 3.395, 15.536], [10.213, 9.863, 7.612], [9.969, 5.005, 11.377], [0.331, 3.849, 10.577], [1.187, 9.284, 5.535], [5.531, 6.043, 9.69], [4.502, 1.944, 15.374], [9.506, 5.06, 7.866], [9.293, 6.041, 10.272], [8.932, 5.776, 15.282], [5.422, 9.258, 8.453], [1.712, 4.614, 7.592], [3.032, 2.526, 6.86], [6.487, 8.022, 6.403], [5.645, 2.652, 6.342], [3.917, 6.394, 9.942], [9.346, 2.083, 6.316], [3.34, 6.514, 8.433], [2.411, 8.58, 6.407], [6.914, 4.845, 7.6], [4.524, 8.866, 13.023], [8.411, 7.38, 8.139], [0.666, 9.552, 10.015], [9.716, 10.372, 11.801], [0.551, 2.317, 10.178], [0.404, 7.352, 8.536], [8.251, 6.157, 5.817], [1.647, 2.975, 7.614], [6.047, 0.08, 6.25], [0.693, 0.419, 15.548], [5.942, 1.275, 8.587], [7.365, 3.408, 11.618], [10.173, 9.781, 5.991], [5.891, 10.412, 9.516], [8.738, 3.546, 5.832], [4.769, 10.327, 10.721], [0.667, 8.96, 8.556], [4.19, 1.796, 13.793], [0.636, 1.466, 14.36], [0.587, 1.331, 16.957], [7.189, 9.164, 18.254], [2.109, 4.377, 22.504], [9.106, 4.371, 22.51], [0.357, 0.236, 22.213], [0.362, 6.961, 23.606], [7.53, 8.08, 19.886], [5.574, 9.108, 20.279], [7.36, 5.486, 22.226], [0.81, 7.994, 16.118], [7.36, 0.237, 22.22], [5.611, 5.817, 24.037], [0.341, 2.958, 22.022], [3.858, 1.708, 23.605], [5.234, 6.472, 15.744], [2.107, 0.568, 24.023], [5.572, 3.998, 20.259], [5.606, 3.005, 23.99], [2.106, 9.5, 20.379], [2.117, 8.261, 23.969], [3.876, 8.21, 22.017], [0.353, 1.709, 23.605], [1.41, 6.36, 17.107], [3.867, 6.963, 23.605], [3.562, 4.112, 18.274], [9.113, 8.258, 23.983], [0.311, 4.342, 18.451], [2.113, 5.821, 24.029], [2.1, 3.007, 23.972], [5.612, 9.622, 22.501], [0.412, 8.321, 19.923], [9.109, 0.563, 24.03], [3.861, 0.237, 22.211], [5.617, 8.259, 23.98], [7.397, 2.629, 19.845], [5.691, 0.159, 18.71], [5.612, 4.372, 22.513], [4.282, 1.594, 18.343], [3.936, 2.864, 19.884], [1.908, 6.97, 20.058], [5.805, 5.107, 14.421], [5.603, 0.562, 24.028], [1.906, 1.736, 19.339], [2.326, 4.261, 13.646], [7.356, 1.709, 23.612], [4.613, 5.637, 13.039], [9.108, 9.622, 22.503], [3.058, 2.099, 16.176], [9.115, 5.815, 24.034], [3.866, 2.958, 22.024], [0.531, 8.934, 18.024], [3.864, 5.485, 22.22], [2.592, 0.76, 17.689], [2.373, 7.726, 14.9], [5.736, 1.392, 20.303], [7.519, 3.864, 18.289], [9.099, 3.006, 23.988], [7.354, 2.956, 22.027], [2.11, 9.627, 22.497], [9.143, 9.432, 20.314], [0.358, 5.483, 22.22], [3.655, 8.279, 19.84], [2.152, 4.125, 20.417], [0.364, 2.932, 19.924], [9.05, 4.147, 20.416], [9.557, 4.29, 15.162], [9.318, 1.708, 19.675], [2.198, 5.51, 18.715], [3.836, 9.554, 18.166], [0.356, 8.208, 22.02], [7.364, 6.963, 23.612], [8.881, 5.305, 18.644], [7.366, 8.207, 22.022], [3.972, 6.724, 18.672], [5.6, 5.229, 17.81], [2.411, 6.496, 12.943], [2.067, 10.046, 15.946], [7.208, 1.318, 18.185], [10.03, 9.789, 15.63], [7.968, 1.917, 14.775], [10.016, 6.969, 15.022], [5.187, 0.553, 15.941], [7.371, 7.533, 12.022], [7.646, 5.878, 14.258], [4.337, 8.772, 15.443], [1.17, 3.545, 15.47], [7.051, 6.318, 19.259], [9.424, 7.001, 19.604], [6.249, 3.605, 12.725], [3.753, 3.314, 12.237], [9.142, 0.061, 17.994]]}, "run_times": ["melt and quench of 2 cells with the learned potential PET-MAD, 64 runs (162 atoms): 1,971 to 5,144 s each on 4 vCPUs (AMD EPYC, Intel Xeon).", "r²SCAN relaxation, 126 runs (162 atoms): 99 to 1,410 s each on 16 vCPUs (AMD EPYC, Intel Xeon).", "HSE06 single point, 4 runs (162 atoms): 381 to 1,614 s each on 16 vCPUs (AMD EPYC, Intel Xeon)."]}